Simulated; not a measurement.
{"material": "amorphous Si₇₅N₂₅ at 2.549 g/cm³", "nominal_atomic_percent": {"N": 25.0, "Si": 75.0}, "how_its_cells_were_made": "Learned potentials (NEPs) cooled 6 melts of about 100 atoms (starting temperature 2700 to 3300 K) at 4.8 to 89 K/ps, at the stated density. Of several coolings of each, the amorphous one of lowest energy was annealed by the learned potential PET-MAD. The amorphous ones were 6 from NEP89. VASP, in r²SCAN+rVV10 without spin, then relaxed each glass's atoms at 0 K. Springs hindered gas molecules from forming while it was hot. The density is an input. So fast a quench leaves far more dangling bonds than a real film has, and the composition may really crystallise or unmix.", "cell": "Number 6 of 6. One cell's values scatter about the glass's.", "atoms_in_the_cell": {"N": 26, "Si": 77}, "structure": {"method": "A learned potential's quench, last relaxed in r²SCAN+rVV10 by our DFT code.", "cubic_cell_side_angstrom": 11.807, "positions_angstrom": {"N": [[11.6, 3.27, 8.26], [2.77, 3.23, 8.91], [3.8, 5.44, 2.71], [0.88, 4.94, 10.17], [1.14, 7.1, 8.24], [8.97, 2.76, 9.73], [6.6, 1.62, 2.05], [7.39, 1.23, 6.6], [4.96, 8.1, 9.55], [0.98, 2.21, 10.8], [3.73, 2.59, 2.91], [11.4, 7.57, 10.42], [10.65, 5.74, 8.32], [5.68, 7.46, 3.35], [9.5, 1.67, 1.11], [3.52, 5.63, 10.43], [7.46, 0.9, 11.17], [4.93, 3.56, 0.93], [7.6, 3.46, 0.33], [6.58, 4.86, 2.82], [1.02, 4.95, 6.39], [2.14, 3.97, 0.81], [3.49, 5.75, 7.53], [10.24, 4.43, 5.82], [6.2, 6.73, 7.36], [5.09, 5.33, 5.24]], "Si": [[7.09, 9.99, 1.44], [11.3, 4.6, 7.16], [10.31, 1.27, 4.86], [1.94, 6.3, 6.94], [11.03, 6.78, 1.58], [2.08, 5.3, 11.41], [5.63, 8.91, 4.38], [2.82, 9.93, 7.67], [2.31, 0.52, 5.23], [3.39, 10.42, 1.65], [3.54, 3.98, 1.85], [0.86, 2.78, 0.65], [7.03, 10.97, 11.13], [10.96, 3.61, 4.4], [9.05, 6.34, 8.51], [10.12, 4.77, 2.53], [3.89, 0.47, 0.32], [2.26, 6.09, 3.27], [6.92, 7.76, 2.07], [6.09, 1.63, 5.51], [7.56, 1.71, 9.61], [4.39, 7.1, 10.86], [0.11, 6.3, 9.37], [4.3, 0.46, 6.53], [5.5, 10.51, 7.66], [11.32, 9.84, 6.45], [8.47, 8.56, 8.59], [3.57, 1.64, 8.59], [8.38, 6.11, 10.7], [2.12, 7.67, 4.97], [3.97, 8.65, 5.92], [5.38, 10.6, 2.9], [8.93, 3.92, 11.06], [4.03, 9.58, 9.56], [7.79, 1.82, 0.8], [5.28, 5.78, 3.57], [1.08, 3.33, 9.47], [4.96, 11.59, 10.17], [6.43, 6.52, 0.13], [1.34, 4.33, 4.74], [8.75, 11.47, 3.92], [10.39, 3.22, 0.87], [8.98, 10.08, 6.99], [4.71, 6.47, 6.53], [10.78, 10.89, 10.49], [2.65, 8.69, 0.08], [6.68, 0.63, 3.49], [5.86, 3.59, 8.32], [8.11, 5.21, 3.6], [8.85, 2.16, 6.46], [11.44, 0.35, 8.59], [7.27, 5.34, 7.47], [3.81, 4.68, 8.92], [8.91, 9.56, 10.61], [6.39, 4.44, 1.08], [4.95, 3.63, 5.88], [0.55, 9.09, 10.44], [9.37, 10.34, 2.02], [1.94, 0.0, 8.96], [7.84, 9.49, 5.04], [7.49, 0.03, 7.83], [1.73, 11.02, 3.28], [10.17, 2.28, 8.52], [1.5, 6.92, 1.18], [4.92, 2.0, 1.7], [8.46, 4.31, 5.73], [9.98, 7.55, 11.47], [0.43, 9.21, 4.36], [10.53, 8.51, 2.95], [1.77, 0.66, 11.21], [0.9, 8.83, 8.13], [6.19, 8.19, 8.31], [3.09, 2.69, 4.57], [0.78, 0.55, 1.55], [0.13, 0.28, 6.27], [10.43, 0.2, 0.82], [8.59, 7.58, 3.79]]}}, "density": {"method": "It's an input.", "g_per_cm3": 2.55}, "pressure": {"method": "The static pressure at that density, in r²SCAN+rVV10 by our DFT code.", "known_error": "It was within 1.5 GPa of VASP's in 19 films. It depends on the quench, and isn't a prediction of a deposited film's stress.", "gpa": -0.2}, "thermal_conductivity": {"method": "Calculated by the harmonic theory of Allen and Feldman, in r²SCAN+rVV10 without spin, by our plane-wave PAW DFT code. That relaxed the cell's atoms again at its volume, to 0.003 eV/Å, and found its force constants by perturbation theory, at 500 eV and the k-point (¼, ¼, ¼). They were interpolated to 4×4×4 wavevectors, with the long-ranged forces of the Born charges. A mode's diffusivity sums its couplings to the others by the heat flux, and we gave that sum's delta function a Gaussian's standard deviation of 1.3 meV, which is four spacings of the lower half of the modes. The modes have Bose–Einstein statistics, and the structure is frozen at every temperature. Anharmonicity, the long free paths of sound waves, any electrons' heat and a film's interfaces are left out.", "known_error": "It failed its check, and can read far too low. For 17 films of silicon nitride, silicon and carbon at room temperature, it gave a median 0.7 of the measured value, and 0.4 to 1.0 for eight in ten. It told them apart no better than one constant does. Hydrogenated silicon came out at a third of the measured value, and a bulk diamond-like carbon at under a tenth. Three carbon films read 0.8 to 1.5 at room temperature, and 0.4 to 0.9 at 100 K.", "cautions": ["Some of these results are doubtful; see the notes after them."], "at_300_k_w_per_m_k": 0.835, "along_x_y_and_z_at_300_k_w_per_m_k": [0.883, 0.819, 0.801], "by_temperature_w_per_m_k": {"100 K": 0.448, "150 K": 0.62, "200 K": 0.726, "250 K": 0.792, "300 K": 0.835, "400 K": 0.885, "500 K": 0.911, "600 K": 0.927}, "notes_on_the_results": {"cautions": ["In this cell, halving or doubling the Gaussian changes the value at 300 K by 11%.", "In this cell, halving or doubling the Gaussian changes the value at 100 K by 20%."]}}, "dielectric_response": {"method": "Perturbation theory in r²SCAN+rVV10 by our DFT code, on a shifted 2×2×2 mesh, with the ions' part from the harmonic modes at Γ. One soft mode can dominate that part in a cell.", "known_error": "These weren't checked against measurements, and defect levels in a quenched cell's gap can inflate them. In 16 cells the electronic constant was a median 7% above that of a method in VASP, and the static one 11%.", "electronic_dielectric_constant": 12.9, "static_dielectric_constant": 15.6, "mean_born_charges_e": {"N": -3.34, "Si": 1.13}}, "run_times": ["r²SCAN+rVV10 relaxation, perturbation theory with a field and Allen–Feldman sums in our DFT code (103 atoms): 834 s on 16 vCPUs (AMD EPYC)."]}